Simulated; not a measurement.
{"formula": "Gd2(C3H2O6)3·6H2O", "space_group": "R32", "property": "orbital make-up of the electronic states", "method": {"name": "r²SCAN+rVV10, with Löwdin's projections of the states", "program": "our DFT code", "known_error": "In our tests on 61 crystals, our DFT code and VASP agreed within 0.05 eV on a centre and 1 point on a share nine times in ten, but another choice of orbitals often changes a share by 10 to 60% of itself, and typically moves a centre by 0.1 eV, or by 0.3 for an early metal's d and 0.7 for a metal's p."}, "notes": ["Our DFT code projects the states on free atoms' orbitals, made orthogonal by Löwdin's method, and our own script averages over energy, so counts and shares are approximate.", "A shell's centre is the mean energy of the middle 80% of its filled states, over all its element's atoms, and its marks are the means around their 10% and 90% points. Its count includes its share of the bonds, so a formally empty shell has one too.", "What a shell has below the lowest energy that is counted, as in the 2s bands of N, O and F, is left out, so its count can be short.", "r²SCAN puts Gd's filled 4f states about 3 eV too high, and its empty ones too low.", "Energies are from the valence-band top, and states are counted down to −12 eV. A shell may have gaps between its marks, so its centre is a mean and needn't be a level. Weight in a distant band can pull a mark far out, and the centre too.", "The shares of the highest filled and the lowest empty state are means over any states that are degenerate with them. Those within 0.3 eV can differ, since a flatter band nearby can outweigh that state.", "The rest of the states lies in shells that aren't named, such as most elements' outer s, or in no orbital, as between the atoms. Most metals' empty p shells aren't projected on, so their neighbours' counts and shares take in part of that weight.", "The d shell of Gd is wide enough to take in part of the neighbours' states, so its weight in the filled states can be too high.", "These states are calculated without spin–orbit coupling, which would split Gd 4f.", "The remaining notes are on the crystal's structure and ground state.", "The gap in r²SCAN+rVV10 is typically 20 to 30% too narrow, by our tests.", "r²SCAN+rVV10 can choose the wrong magnetic order, or give one to a crystal that really has none."], "caution": "The crystal's structure or ground state is in some doubt; see the notes after the results.", "values": {"filled_shells": {"Gd 5d": {"electrons_per_atom": 1.1, "centre_eV": -4.02, "lower_mark_eV": -7.3, "upper_mark_eV": -1.3}, "Gd 4f": {"electrons_per_atom": 7.0, "centre_eV": -2.45, "lower_mark_eV": -2.8, "upper_mark_eV": -2.1}, "H 1s": {"electrons_per_atom": 0.4, "centre_eV": -7.1, "lower_mark_eV": -9.1, "upper_mark_eV": -3.8}, "C 2p": {"electrons_per_atom": 1.8, "centre_eV": -6.09, "lower_mark_eV": -9.4, "upper_mark_eV": -2.0}, "O 2p": {"electrons_per_atom": 4.7, "centre_eV": -3.58, "lower_mark_eV": -7.7, "upper_mark_eV": -0.9}}, "shares_within_0.3_eV_of_the_valence_band_top_percent": {"O 2p": 77, "C 2p": 16, "H 1s": 1, "Gd 5d": 1, "the rest": 5}, "shares_within_0.3_eV_of_the_conduction_band_bottom_percent": {"Gd 4f": 39, "C 2p": 28, "O 2p": 24, "Gd 5d": 2, "H 1s": 1, "the rest": 6}, "shares_of_the_highest_filled_state_percent": {"O 2p": 78, "C 2p": 16, "H 1s": 1, "Gd 5d": 1, "the rest": 4}, "shares_of_the_lowest_empty_state_percent": {"Gd 4f": 34, "C 2p": 29, "O 2p": 25, "H 1s": 2, "the rest": 10}, "other_spins_edge_below_the_valence_band_top_eV": 0.01, "other_spins_edge_above_the_conduction_band_bottom_eV": 0.13, "top_and_bottom_have_opposite_spins": true}, "structure": {"cell": {"a": 9.603, "c": 20.414}, "sites": [["Gd", "6c", 0, 0, 0.2322], ["H", "18f", 0.0282, 0.835, 0.6447], ["H", "18f", 0.0707, 0.5646, 0.7907], ["H", "18f", 0.0868, 0.8424, 0.8704], ["C", "9d", 0.4648, 0, 0], ["C", "18f", 0.0221, 0.3785, 0.0604], ["O", "18f", 0.0133, 0.8317, 0.151], ["O", "18f", 0.0377, 0.2702, 0.7613], ["O", "18f", 0.058, 0.4903, 0.2641], ["O", "18f", 0.0541, 0.856, 0.3193]], "relaxed_in": "r²SCAN+rVV10", "starting_structure": "a measured one from the Crystallography Open Database"}, "ground_state": {"method": "r²SCAN+rVV10", "program": "our DFT code", "energy_above_hull_meV_per_atom": 65, "magnetic_order": "ferromagnetic", "kind_of_order_is_decided_in_this_method": false}, "notes_on_the_results": {"notes": ["The remaining notes are on the crystal's structure and ground state.", "The magnetic order is undecided, since the lowest states are too close to rank with confidence.", "The gap depends on the order: in r²SCAN+rVV10 and on the same k-points, another state, with opposed spins and no net moment, has a gap that is 0.06 eV wider."]}, "run_times": {"this_property": ["Our DFT code, r²SCAN+rVV10 single point with density of states (53 atoms, 4×4×4 k-mesh, 8×8×8 k-mesh for the density of states, spin-polarised): 3.5 min on 16 vCPUs (AMD EPYC)."]}}